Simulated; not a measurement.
{"formula": "BaNbVO6", "space_group": "P3", "property": "dielectric response", "method": {"name": "r²SCAN perturbation theory, at 0 K", "program": "dft", "known_error": "In our tests against measurements, in r²SCAN, electronic permittivities under 5, in transition metals' compounds, were typically 10% off (4 crystals), and static ones from 20 to 40 were 16% off (20, mostly measured at room temperature)."}, "notes": ["The indices and the reflectance, at normal incidence, hold well below the gap and above the vibrations, and the polarisability is by Clausius and Mossotti's relation. A single permittivity is a mean over directions, and the single index and the reflectance follow from the mean electronic permittivity. The principal indices are listed lowest first, and the birefringence is their spread.", "Tensors have x along a and y in the plane of a and b, and a Born tensor is that of the atom at its site's listed position, with a row for each direction of the field. An element's sites are numbered in the structure's order.", "The listed frequencies are harmonic, at Γ and transverse, with each degenerate set given once. Stability away from Γ wasn't calculated.", "The static permittivity is for a cell that keeps its shape, so it leaves out any part from a piezoelectric strain.", "The remaining notes are on the crystal's structure and ground state.", "In our tests on thirteen oxides of pentavalent V, the gap in r²SCAN was from 13% narrower than the measured one to 30% wider, and more often wider."], "caution": "Some of these results are doubtful; see the notes after them.", "values": {"static_permittivity": 20.4, "electronic_permittivity": 4.26, "ionic_permittivity": 16.2, "refractive_index": 2.06, "principal_refractive_indices": [1.802, 2.183, 2.183], "birefringence": 0.381, "reflectance_below_the_gap": 0.121, "electronic_polarisability_Å3_per_formula_unit": 16.6, "static_permittivity_tensor": [[26.2, 0, 0], [0, 26.2, 0], [0, 0, 8.77]], "electronic_permittivity_tensor": [[4.77, 0, 0], [0, 4.77, 0], [0, 0, 3.25]], "born_charges_e": [{"site": "Ba", "mean": 2.97, "tensor": [[2.64, 0.23, 0], [-0.23, 2.64, 0], [0, 0, 3.64]]}, {"site": "Nb", "mean": 5.49, "tensor": [[7.03, -0.21, 0], [0.21, 7.03, 0], [0, 0, 2.42]]}, {"site": "V", "mean": 5.11, "tensor": [[6.37, -0.38, 0], [0.38, 6.37, 0], [0, 0, 2.58]]}, {"site": "O1", "mean": -2.29, "tensor": [[-1.49, 0.35, -0.61], [0.25, -3.93, 0.09], [-0.6, -0.02, -1.47]]}, {"site": "O2", "mean": -2.23, "tensor": [[-3.68, 0.98, 0.58], [0.83, -1.6, 0.3], [0.48, 0.35, -1.41]]}], "infrared_active_frequencies_cm-1": [87, 108, 182, 192, 216, 233, 254, 297, 375, 472, 516, 555, 601, 700, 752, 814], "permittivity_that_each_adds": [5.26, 1.28, 0.33, 0.04, 0.04, 5.21, 0.1, 1.07, 0.57, 0.12, 0.03, 0.21, 1.82, 0.01, 0.0, 0.04], "other_optical_frequencies_cm-1": [], "highest_polar_longitudinal_frequency_cm-1": 836}, "structure": {"cell": {"a": 5.203, "c": 5.691}, "sites": [["Ba", "1a", 0, 0, 0], ["Nb", "1b", "1/3", "2/3", 0.4543], ["V", "1c", "2/3", "1/3", 0.5493], ["O", "3d", 0.3961, 0.0156, 0.3083], ["O", "3d", 0.4084, 0.397, 0.6957]], "relaxed_in": "r²SCAN", "starting_structure": "a calculated one from the Alexandria database"}, "ground_state": {"method": "r²SCAN", "program": "dft", "energy_above_hull_meV_per_atom": 58, "magnetic_order": "none"}, "notes_on_the_results": {"notes": ["The k-mesh may be coarse for the vibrations. It wasn't refined further, since a small error in their forces would change the static permittivity by under 4%.", "Of the 16.2 that the ions add to the mean permittivity, 5.26 comes from the vibration at 87 cm⁻¹ (kinetic energy 61% Ba, 19% O and 13% Nb), 5.21 from that at 233 cm⁻¹ (75% O and 16% Nb) and 1.82 from that at 601 cm⁻¹ (83% O and 12% V). The polar vibrations' mean frequency, weighted by what each adds and taken over inverse squares, is 132 cm⁻¹.", "The lowest optical vibration's kinetic energy is 61% Ba, 19% O and 13% Nb, and the highest one's 94% O."]}, "run_times": {"this_property": ["r²SCAN DFPT Γ-point phonons, permittivity and Born charges with their ground state (9 atoms, 81 k-points, further k-points of its own for the field's response): 29 s on 16 vCPUs (Intel Xeon)."]}}